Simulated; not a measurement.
{"formula": "BaHf(PO4)2", "space_group": "P-3", "property": "effective masses", "method": {"name": "r²SCAN without spin–orbit coupling or phonons, as the bare bands' conductivity masses, averaged over each edge's carriers at 300 K", "program": "The DFT code and BoltzTraP2 26.3.1", "known_error": "We have no test on bands as narrow as its holes', whose masses depend strongly on the functional, and whose real carriers often hop as small polarons, while in our tests the electrons' masses of 12 semiconductors were 8% off HSE06's."}, "notes": ["A carrier's mass is the harmonic mean over directions.", "The distance to the next band is the least at one k-point, among the states within 0.1 eV of the edge.", "The remaining notes are on the crystal's structure and ground state.", "The gap in r²SCAN is typically 20 to 30% too narrow, by our tests."], "structure": {"cell": {"a": 5.118, "c": 7.669}, "sites": [["Ba", "1a", 0, 0, 0], ["Hf", "1b", 0, 0, 0.5], ["P", "2d", "1/3", "2/3", 0.263], ["O", "2d", "1/3", "2/3", 0.0664], ["O", "6g", 0.0997, 0.3523, 0.3333]], "relaxed_in": "r²SCAN", "starting_structure": "a calculated one from the Alexandria database"}, "values": {"electron_mass_mₑ": 1.9, "electron_masses_by_direction_mₑ": {"in the ab plane": 1.9, "along c": 2.1}, "electron_density_of_states_mass_mₑ": 1.7, "effective_density_of_conduction_states_at_300_K_per_cm3": 5.8e+19, "conduction_bottom_at": "Γ", "distance_to_the_next_conduction_band_eV": 0.12, "hole_mass_mₑ": 6.0, "hole_masses_by_direction_mₑ": {"in the ab plane": 5.4, "along c": 7.8}, "hole_density_of_states_mass_mₑ": 11, "effective_density_of_valence_states_at_300_K_per_cm3": 9.7e+20, "valence_top_at": "A", "distance_to_the_next_valence_band_eV": 0.0}, "ground_state": {"method": "r²SCAN", "program": "dft", "energy_above_hull_meV_per_atom": 0, "magnetic_order": "none"}, "notes_on_the_results": {"notes": ["Two bands meet at the valence top, to within 5 meV."]}, "run_times": {"this_property": ["r²SCAN single point with band energies (12 atoms, 75 k-points, bands at 68 k-points): 14 s on 4 vCPUs (AMD EPYC).", "r²SCAN single point with band energies, 3 runs (12 atoms, 75 k-points): from 10 s (bands at 306 k-points) to 16 s (bands at 320 k-points) on 16 vCPUs (AMD EPYC), summing to 38 s.", "BoltzTraP2, band interpolation and Boltzmann transport (12 atoms, 7 bands, 334 irreducible k-points): 7 s on 4 vCPUs (AMD EPYC).", "Together these used 12 vCPU-minutes."]}}